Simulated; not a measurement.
{"formula": "LaYO3", "space_group": "Pnma", "property": "quasiparticle band gap", "method": {"name": "G₀W₀ from r²SCAN with the DFT code's correction for the incomplete basis and the self-energy's off-diagonal terms, without phonons or spin–orbit coupling, but for the values that name the coupling", "program": "The DFT code, with the basis correction and the off-diagonal terms from", "known_error": "In our tests on 3 compounds of La or Th, G₀W₀ from r²SCAN with the basis correction and the off-diagonal terms missed 3 measured band gaps by 0.4 eV on average (by 7% in the median) and by 0.6 at worst, and was always too wide. Spin–orbit coupling was included in those tests."}, "notes": ["For the gap with spin–orbit coupling, each band edge is moved as the coupling moves it in r²SCAN.", "Excitons absorb light below this gap: by some tens of meV in a covalent semiconductor, by up to several tenths of an eV in an oxide, and by 1 to 4 eV where molecular ions or separate groups, such as NO₂⁻ or VO₄³⁻, hold them.", "Coordinates of k are in the reciprocal axes of the conventional cell."], "caution": "Some of these results are doubtful; see the notes after them.", "structure": {"cell": {"a": 6.089, "b": 8.526, "c": 5.884}, "sites": [["La", "4c", 0.049, 0.25, 0.4843], ["Y", "4a", 0, 0, 0], ["O", "4c", 0.4405, 0.25, 0.6296], ["O", "8d", 0.1937, 0.569, 0.692]], "relaxed_in": "r²SCAN", "starting_structure": "a calculated one from the Materials Project"}, "values": {"band_gap_eV": 6.92, "gap_type": "indirect, but nearly direct", "valence_top_at": "near k = (0.12, 0.03, 0.3)", "conduction_bottom_at": "near k = (0, 0, 0.27)", "least_direct_gap_eV": 6.93, "least_direct_gap_at": "near k = (0, 0, 0.27)", "numerical_error_eV": 0.27, "quasiparticle_weight_at_valence_top": 0.77, "quasiparticle_weight_at_conduction_bottom": null, "gap_between_the_same_states_in_r²SCAN_eV": null, "gap_between_the_same_states_with_bare_exchange_eV": null, "band_gap_with_spin_orbit_eV": 6.92, "least_direct_gap_with_spin_orbit_eV": 6.93}, "ground_state": {"method": "r²SCAN", "program": "dft", "energy_above_hull_meV_per_atom": 16, "band_gap_eV": 4.97, "magnetic_order": "none"}, "notes_on_the_results": {"notes": ["At their nearest, the two edges' k-points lie 0.13 Å⁻¹ apart.", "Other k-points, in another valley or along a flat band, lie so near an edge in energy that whether the gap is direct is too close to tell. Taken at face value, the valence band is about as high at a point near k = (0.33, 0.25, 0) as at a point near k = (0.12, 0.03, 0.3), and the conduction band is 0.02 eV higher at Γ than at a point near k = (0, 0, 0.27).", "In r²SCAN the conduction-band bottom is at Γ, where G₀W₀'s band is too near its own bottom to tell which is lower.", "On 27 k-points, with the screening and the empty bands cut off at 100 eV, G₀W₀'s gap is an unconverged 7.55 eV between the two states that form the edges with the basis correction, but before the bands mix. Extrapolating the mesh, from 8 and 27 points, changes that by 0.00 eV. The DFT code's own correction for the incomplete basis, taken from two further runs on that finer mesh, one without it and one with it and with the program's own choice of bands and screening cutoff, changes it by −0.07 eV. The self-energy's off-diagonal terms, which let the bands mix, are from one more run on that mesh, with more bands, and change the gap by −0.56 eV. An edge lies between the mesh's points, where the correction is interpolated. The numerical error is about ±0.27 eV, mostly from the basis. The basis's share of that error isn't measured for this crystal, but is taken as 40% of the correction, and at least 0.25 eV. That of the mixing is taken as 1% of the gap.", "r²SCAN can mix the empty f levels of La with the d levels, which the off-diagonal terms can undo.", "The off-diagonal terms bring another state to the conduction bottom, so its weight Z and the gaps between the same states aren't given.", "The compact f levels of La converge very slowly with the basis in GW, so where they form a band edge, the gap rests on the DFT code's correction for that basis, and may be off by a few tenths of an eV.", "Spin–orbit coupling changes r²SCAN's gap by under 0.02 eV.", "The quasiparticle equation is linearised, but for the off-diagonal terms' effect, which is the difference between its roots with and without them. The weights Z are from the runs without the basis correction.", "The DFT code gives the quasiparticle levels and their correction for the basis, and our own scripts extrapolate them in k-points and interpolate them onto a denser mesh of k-points."]}, "run_times": {"this_property": ["G₀W₀@r²SCAN quasiparticle energies with their ground state (20 atoms, 8 k-points, 774 bands, 100 eV screening cutoff): 1.9 min on 4 vCPUs (Intel Xeon).", "G₀W₀@r²SCAN quasiparticle energies with their ground state (20 atoms, 3×3×3 k-mesh, 774 bands, 100 eV screening cutoff): 43 s on 16 vCPUs (AMD EPYC).", "r²SCAN single point with band energies, 2 runs (20 atoms, 36 k-points): 9 s (bands at 1 k-point) and 18 s (bands at 8 k-points) on 4 vCPUs.", "G₀W₀@r²SCAN quasiparticle energies without the basis correction, with their ground state (20 atoms, 3×3×3 k-mesh, 774 bands, 100 eV screening cutoff): 1.9 min on 4 vCPUs (Intel Xeon).", "G₀W₀@r²SCAN quasiparticle energies with the basis correction, with their ground state (20 atoms, 3×3×3 k-mesh, 560 bands, 100 eV screening cutoff): 97 s on 4 vCPUs (Intel Xeon).", "G₀W₀@r²SCAN quasiparticle energies with the basis correction and off-diagonal terms, with their ground state (20 atoms, 3×3×3 k-mesh, 668 bands, 100 eV screening cutoff): 15 min on 4 vCPUs (Intel Xeon).", "r²SCAN+SOC single point with band energies (20 atoms, 36 k-points, with a search for the band edges over many further k-points): 18 s on 16 vCPUs (AMD EPYC).", "Together these used 99 vCPU-minutes."]}}